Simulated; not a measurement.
{"formula": "ScAlO3", "space_group": "R-3", "property": "Seebeck coefficient against doping and temperature", "of": {"carriers": "holes"}, "method": {"name": "Boltzmann equation at a constant relaxation time, on HSE06's bands with spin–orbit coupling, as our own script fitted them to its levels and r²SCAN's", "program": "The DFT code and BoltzTraP2 26.3.1", "known_error": "In our only tests with gaps over 1 eV in r²SCAN, on three oxides and TiCoSb, whose gaps reach 2.2 eV, it fell short of all 14 measured coefficients, typically by a third."}, "notes": ["BoltzTraP2 interpolated the bands from 354 k-points that symmetry leaves distinct, and misses further points near the edges by about 2 meV.", "Each mass is that of one parabolic band with as many holes and the same conductivity or Seebeck coefficient.", "The values without an axis are for grains of all orientations side by side.", "While one sign of carrier conducts, the coefficient depends on how the relaxation time changes with energy, and not on its length. The second set of values has scattering in proportion to the density of states, which in doped crystals missed measurements by more, nearly always falling short, and sometimes had the wrong sign.", "Doping only moves the Fermi level in the static crystal's bands, which is crude at 10²¹ per cm³. Phonon drag and polarons are left out, and whether the crystal can be so doped or so heated isn't calculated.", "The remaining notes are on the crystal's structure and ground state.", "The gap in r²SCAN is typically 20 to 30% too narrow, by our tests."], "caution": "Some of these results are doubtful; see the notes after them.", "structure": {"cell": {"a": 5.031, "c": 13.729}, "sites": [["Sc", "6c", 0, 0, 0.1382], ["Al", "6c", 0, 0, 0.347], ["O", "18f", 0.0189, 0.3776, 0.9221]], "relaxed_in": "r²SCAN", "starting_structure": "a calculated one from the Open Quantum Materials Database"}, "values": {"net_doping_per_cm3": [1e+18, 1e+19, 1e+20, 1e+21], "seebeck_coefficient_microvolt_per_K": {"300 K": [793, 595, 397, 207], "600 K": [871, 673, 475, 278], "900 K": [909, 710, 512, 314]}, "seebeck_coefficient_with_scattering_by_density_of_states_microvolt_per_K": {"300 K": [721, 523, 327, 148], "600 K": [838, 640, 442, 251], "900 K": [896, 698, 500, 305]}, "seebeck_coefficient_by_axis_microvolt_per_K": {"a": {"300 K": [792, 594, 397, 206], "600 K": [873, 675, 477, 281], "900 K": [912, 713, 515, 317]}, "c": {"300 K": [793, 595, 398, 207], "600 K": [868, 670, 471, 275], "900 K": [904, 706, 508, 310]}}, "conductivity_over_relaxation_time_1e18_per_ohm_m_s": {"300 K": [0.0083, 0.083, 0.82, 7.5], "600 K": [0.0057, 0.057, 0.57, 5.4], "900 K": [0.0047, 0.047, 0.47, 4.6]}, "conductivity_over_relaxation_time_by_axis_1e18_per_ohm_m_s": {"a": {"300 K": [0.0072, 0.072, 0.71, 6.5], "600 K": [0.005, 0.05, 0.49, 4.8], "900 K": [0.0041, 0.041, 0.41, 4.1]}, "c": {"300 K": [0.011, 0.11, 1.0, 9.5], "600 K": [0.0071, 0.071, 0.71, 6.8], "900 K": [0.0058, 0.058, 0.58, 5.6]}}, "fermi_level_below_the_valence_band_top_eV": {"300 K": [-0.18, -0.12, -0.06, 0.01], "600 K": [-0.42, -0.3, -0.18, -0.06], "900 K": [-0.67, -0.49, -0.31, -0.13]}, "conductivity_mass_in_electron_masses": {"300 K": [3.4, 3.4, 3.4, 3.8], "600 K": [5.0, 5.0, 5.0, 5.2], "900 K": [6.0, 6.0, 6.0, 6.2]}, "seebeck_mass_in_electron_masses": {"300 K": [10, 10, 10, 10], "600 K": [9.3, 9.3, 9.3, 9.2], "900 K": [8.3, 8.3, 8.3, 8.2]}, "highest_power_factor_over_relaxation_time_1e10_W_per_m_K2_s": {"300 K": 32, "600 K": 42, "900 K": 45}, "doping_at_that_power_factor_per_cm3": {"300 K": 1e+21, "600 K": 1e+21, "900 K": 1e+21}, "seebeck_coefficient_at_that_power_factor_microvolt_per_K": {"300 K": 207, "600 K": 278, "900 K": 314}, "gap_of_these_bands_eV": 6.37}, "ground_state": {"method": "r²SCAN", "program": "dft", "energy_above_hull_meV_per_atom": 70, "magnetic_order": "none"}, "notes_on_the_results": {"notes": ["The bands are r²SCAN's, corrected by a fit to HSE06's own levels at 57 k-points. Near the edges the fit misses a point that is left out of it by about 3 meV, on average.", "The bands have a gap of 6.37 eV, against a gap of 5.04 eV in r²SCAN with spin–orbit coupling.", "Within 0.3 eV of their top, the valence bands have maxima at a point near k = (0.48, −0.15, 0.25) (6 valleys), at Γ (one valley, 0.01 eV lower), at Γ (one valley, 0.10 eV lower), at Γ (one valley, 0.13 eV lower) and further off at other points. Here k is in the reciprocal axes of the conventional cell. Valleys with a barrier of under 15 meV between them count as one.", "The highest power factor is sought among the dopings of 10¹⁷ to 10²¹ per cm³ that give the coefficient the carriers' own sign, and leave the Fermi level within 0.5 eV of the gap. At 300, 600 and 900 K it is still rising at one of those limits.", "The remaining notes are on the crystal's structure and ground state.", "Another structure of this formula, a measured one (COD 1544886) in space group Pnma, lies 55 meV per atom below the crystal."]}, "run_times": {"this_property": ["r²SCAN+SOC single point with band energies, 6 runs (10 atoms, 98 k-points): from 4 s (bands at 14 k-points) to 31 s (bands at 151 k-points) on 16 vCPUs (Intel Xeon), summing to 83 s.", "Gaussian-process model of a hybrid's correction to the bands, 3 runs: 2 s each on 4 vCPUs (Intel Xeon), summing to 6 s.", "HSE06+SOC single point with band energies, 2 runs (10 atoms, 4×4×4 k-mesh, light settings): 64 s (bands at 19 k-points) and 1.7 min (bands at 24 k-points) on 16 vCPUs (Intel Xeon).", "BoltzTraP2, band interpolation and Boltzmann transport (10 atoms, 10 bands, 354 irreducible k-points): 10 s on 4 vCPUs (Intel Xeon).", "BoltzTraP2, band interpolation and search for valleys (10 atoms, 10 bands, 354 irreducible k-points): 5 s on 4 vCPUs (Intel Xeon).", "Together these used 67 vCPU-minutes."]}}